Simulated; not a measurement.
{"formula": "La2Zn4Ga3Si", "space_group": "P-4m2", "property": "optical response and colour of a metal", "method": {"name": "r²SCAN", "program": "dft", "known_error": "In our tests on 21 metals, its reflectance near 633 nm missed the measured one by 4 percentage points in the median, but by 19 to 28 in copper, TiN and AuAl₂, and in an earlier test by 38 in VN."}, "notes": ["The spectrum is that of independent particles, without local fields or spin–orbit coupling. The free electrons' damping isn't calculated, but taken as 0.1 eV. The transitions between bands are smeared by 0.1 eV, and their lifetimes, which would smooth peaks and dips, are left out.", "A reflectance is a flat surface's at normal incidence, and the colour is that of its mirror reflection in daylight. They and ε are means over polarisations. The film is free-standing and has that mean ε, and the sunlight is AM1.5G. The sphere is far smaller than the wavelength, and a value for a range is a mean over photon energy. The dip is the lowest clear local minimum from 390 to 750 nm, and its place is only rough.", "r²SCAN misplaces the f levels of La, so the transitions from or to them are unreliable.", "The lowest plasmon is taken as the first energy at which ε₁ rises through zero with an ε₂ under 2, or under 5 if that zero is sharp. The strongest peak of energy loss can lie far higher. Over 8 eV ε₁ often grazes zero, so the plasmon can be many eV wide, and another zero could have counted. Its energy hasn't been tested against measurement."], "structure": {"cell": {"a": 4.313, "c": 10.373}, "sites": [["La", "2g", 0, 0.5, 0.2523], ["Zn", "1a", 0, 0, 0], ["Zn", "1b", 0.5, 0.5, 0], ["Zn", "2g", 0, 0.5, 0.6291], ["Ga", "1c", 0.5, 0.5, 0.5], ["Ga", "2g", 0, 0.5, 0.8672], ["Si", "1d", 0, 0, 0.5]], "relaxed_in": "r²SCAN", "starting_structure": "a calculated one from the Alexandria database"}, "values": {"unscreened_plasma_energy_of_free_electrons_eV": 3.86, "least_unscreened_plasma_energy_over_polarisations_eV": 3.21, "polarisation_of_plasmon_and_onset": "across c", "lowest_plasmon_eV": 13.4, "interband_onset_eV": null, "reflectance_percent": {"450 nm": 58, "550 nm": 58, "633 nm": 58, "650 nm": 57}, "permittivity_at_633_nm": {"ε1": 1.7, "ε2": 29}, "dip_in_reflectance": {"wavelength_nm": 690, "reflectance_percent": 55}, "interband_ε2": {"0.5 eV": 94, "0.75 eV": 57, "1 eV": 32, "1.25 eV": 27, "1.5 eV": 25, "2 eV": 28, "3 eV": 18, "5 eV": 7.7}, "colour_CIELAB": {"L*": 81, "a*": 0, "b*": 1, "C*": 1}, "sunlight_absorbed_by_an_opaque_piece_percent": 38, "daylight_through_a_10_nm_film_percent": 17, "width_of_hyperbolic_range_eV": 0.0, "absorption_of_a_small_sphere_in_water_um2_per_um3": {"400 to 700 nm": 12, "700 to 1350 nm": 5.2}, "mean_interband_ε2_from_800_to_2500_nm": 42}, "ground_state": {"method": "r²SCAN", "program": "dft", "energy_above_hull_meV_per_atom": 32, "magnetic_order": "none"}, "notes_on_the_results": {"notes": ["The free electrons' plasma energy is 3.86 eV (4.1 across c and 3.2 along c). The plasmon is given for light polarised across c, where the crystal conducts best. That polarisation's ε₁ first rises through zero at 1.47 eV, but with an ε₂ of 24 that is too damped to count as a plasmon. The lowest zero that is sharp, or has little loss, is the plasmon at 13.40 eV.", "For light polarised across c, the ε₂ of the transitions between bands is already over 1 at 0.3 eV, the lowest energy that is looked at, so no onset is given. A clear window, in which it stays under 1 just above the plasmon, is looked for only where the plasmon lies under 5 eV.", "At 633 nm, by axis, ε is 2.6 + 32i across c and −0.18 + 22i along c. Depending on the polarisation, it reflects 60% across c and 55% along c, a contrast of 4 points by the unrounded values.", "The absorption of a small sphere of it in water has no strong, clear peak between 0.5 and 5 eV, but rises to 66 μm² per μm³ by 5 eV. The sphere's plasmon needs ε₁ near −3.5 and a small ε₂.", "From 2.45 eV to 2.85 eV, ε₁ is negative for one polarisation and positive for another, and that is the widest of several such stretches. But to count as hyperbolic it has to be larger in size than ε₂ in both, and no such range is 0.05 eV wide. Within that stretch it comes nearest at 2.72 eV, where ε is −6.2 + 21i across c and 1.1 + 18i along c."]}, "run_times": {"this_property": ["r²SCAN single point with independent-particle optics (10 atoms, 294 k-points, 147-point k-mesh for the optics, 137 bands, k·p interpolation between the k-points): 86 s on 4 vCPUs (AMD EPYC)."]}}